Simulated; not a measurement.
{"formula": "LaOF", "space_group": "P4/nmm", "property": "Raman spectrum", "method": {"name": "harmonic modes at Γ, from force constants, Born charges and Raman tensors by perturbation theory in r²SCAN, with Placzek's formula for a powder's areas at 532 nm and 300 K, off resonance", "program": "The DFT code, with our own scripts for the modes, their symmetries and their areas", "known_error": "In our tests on 40 insulators, half of 110 measured Raman lines were met within 1.4%, and nine in ten within 7%; the line of largest area was the one that is measured strongest in 8 of 10 crystals (whose spectra we took from memory), and no efficiency was set against a measured one."}, "notes": ["Strongest means of largest area. Widths aren't calculated, and a narrow line may stand taller.", "Only a few kinds of bond are examined in naming a mode's motion, so it may also stretch others.", "The remaining notes are on the crystal's structure and ground state.", "The gap in r²SCAN is typically 20 to 30% too narrow, by our tests."], "caution": "Some of these results are doubtful; see the notes after them.", "structure": {"origin_choice": 2, "cell": {"a": 4.076, "c": 5.827}, "sites": [["La", "2c", 0.25, 0.25, 0.2156], ["O", "2a", 0.75, 0.25, 0], ["F", "2b", 0.75, 0.25, 0.5]], "relaxed_in": "r²SCAN", "starting_structure": "a calculated one from the Materials Project"}, "values": {"lines_allowed_by_symmetry": 6, "strongest_line_cm-1": 430, "strongest_line_percent_of_area": 29, "strongest_line_efficiency_1e-9_per_cm_per_sr": 100, "total_efficiency_1e-9_per_cm_per_sr": 360, "lines": [{"frequency_cm-1": 124, "symmetry": "Eg", "area_percent_of_strongest": 19, "kinetic_energy_and_motion": "La 100%"}, {"frequency_cm-1": 163, "symmetry": "B1g", "area_percent_of_strongest": 88, "kinetic_energy_and_motion": "F 68%, O 32%"}, {"frequency_cm-1": 223, "symmetry": "A1g", "area_percent_of_strongest": 31, "kinetic_energy_and_motion": "La 100%"}, {"frequency_cm-1": 260, "symmetry": "Eg", "area_percent_of_strongest": 10, "kinetic_energy_and_motion": "F 100%"}, {"frequency_cm-1": 350, "symmetry": "B1g", "area_percent_of_strongest": 94, "kinetic_energy_and_motion": "O 68%, F 32%; stretches La–O"}, {"frequency_cm-1": 430, "symmetry": "Eg", "area_percent_of_strongest": 100, "kinetic_energy_and_motion": "O 100%; stretches La–O"}], "optical_modes_by_where_symmetry_allows_them": {"Raman": "A1g + 2B1g + 3Eg", "infrared": "2A2u + 2Eu"}, "mean_electronic_permittivity": 3.38}, "ground_state": {"method": "r²SCAN", "program": "dft", "energy_above_hull_meV_per_atom": 0, "magnetic_order": "none"}, "notes_on_the_results": {"notes": ["The line at 350 cm⁻¹ is 94% as strong as the strongest, so a small error could make them change places.", "A separate calculation of its harmonic spectrum, by frozen waves, found no imaginary mode at its own wavevectors."]}, "run_times": {"this_property": ["r²SCAN DFPT Γ-point phonons, permittivity and Born charges with their ground state (6 atoms, 96 k-points, further k-points of its own for the field's response): 34 s on 4 vCPUs (Intel Xeon).", "r²SCAN DFPT Raman tensors and χ⁽²⁾ with their ground state (6 atoms, 48 k-points, 100-point k-mesh for the density and further k-points of its own for the field's response): 14 s on 16 vCPUs (AMD EPYC).", "Together these used 6.0 vCPU-minutes."]}}